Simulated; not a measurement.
{"material": "amorphous SiO₂/largely crystalline HfO₂ with an oxide layer of 75% In and 25% Ta", "family": "dipole layers between amorphous silica and largely crystalline hafnia", "design": {"dopant": "Ta", "codopant": "In", "share": 75}, "added_cations_1e14_per_cm2": {"In": 5.44, "Ta": 1.81}, "method": "Learned potentials made this structure. NEP89 quenched the two films, and PET-MAD relaxed them, and then, with every mass set to 25 u, melted the middle of the stack at 5000 K, held it at 3200 K for 4.5 ps, cooled it to 1400 K in 9 ps and then to 100 K, and relaxed it. r²SCAN at 500 eV (PAW, Γ point, dipole correction) then relaxed it for up to 12 steps, towards 0.12 eV/Å. Atoms tagged 0 stayed where the potentials put them, and those tagged 2 moved as one body. The undoped stacks' and crystalline oxides' values were calculated beforehand in the DFT code, with the same PAW files. A threshold shift is the vacuum step of a blank, which is the same stack with a layer of HfO₂, less this stack's.", "check_against_measurements": "This method missed its check: for six elements, differences between mean shifts were 0.32 V off, where 0.25 was allowed and predicting no change gives 0.44. That supports a large change's direction, and not its size. The other quantities are unchecked. No measured shift was compared for In.", "limits": "There is no silicon channel, gate metal or fixed charge, and the layer was put at the interface by hand. The potentials have no explicit long-range electrostatics. PET-MAD's energies favour large dipoles more than r²SCAN's do, so it probably exaggerates differences between layers. The slab's free faces can set its gap. The melt's height is fixed by an assumed volume for each oxide, which the added thickness mostly repeats.", "note": "This is one small glass. Its step scatters from glass to glass by 0.6 to 1.2 V, depending on the layer, so only the mean of many is a prediction. A state's shares are as the DFT code divides it among the atoms, and another division would give other shares.", "zero_of_the_shifts": "The blank only adds HfO₂ to HfO₂, which should shift nothing, yet its vacuum step lies 0.26 ± 0.05 V from that of the stack with no layer, for an unknown cause. So the zero of these shifts is unsure by about that much, and those from the blank were mostly more negative than the measured ones. This layer's mean shift is negative from the blank and positive from the stack with no layer, so the calculation doesn't show which way it moves a threshold.", "threshold_shift_of_all_cells_V": {"mean": -0.159, "standard_error": 0.066, "cells": 127, "mean_from_the_stack_with_no_layer": 0.106}, "r2SCAN": {"vacuum_step_hafnia_less_silica_eV": -0.954, "slab_gap_eV": 2.944, "highest_filled_state_shares": {"O": 0.95, "Si": 0.0, "Hf": 0.05, "In": 0.0, "Ta": 0.0}, "lowest_empty_state_shares": {"O": 0.57, "Si": 0.02, "Hf": 0.02, "In": 0.35, "Ta": 0.03}, "threshold_shift_V": -0.015, "largest_force_left_eV_per_angstrom": 0.401, "dopants": {"In": {"effective_coordination_number": 4.39, "oxygen_bond_angstrom": 2.1, "share_of_its_oxygens_on_Si": 0.33, "share_of_its_oxygens_on_Hf": 0.44}, "Ta": {"effective_coordination_number": 4.36, "oxygen_bond_angstrom": 1.883, "share_of_its_oxygens_on_Si": 0.25, "share_of_its_oxygens_on_Hf": 0.25}}, "Si_O_Si_bridges": 44, "oxygens_on_one_Si": 8, "O_O_bonds": 0}, "structure_from_the_learned_potentials": {"cell_angstrom": [10.5, 10.5, 29.0], "elements": "O O O Si O O Si O O Si Si Si O O Si Si O Si O Si O Si Si Si O O Si O Si O O O Si Si O O Si O O Si O O Si O O O O O O O O O O Si O Si Si O O Si O O O O O O O O Si O O O O Hf Hf O O O O O O O O Hf Hf O O Hf O O O Hf O O O O Hf Hf O O O O Hf O Hf O O O Hf O Hf Hf O O O O O Hf Hf Hf O O O Hf Hf O O Hf O Hf O O O Hf O Hf O O O O Hf O Hf O In O Ta O O O O O O In In Ta O O O In O In O O In O", "tags": "0110111100111100010000100000110111010111101111010000110011100111100010102121122122212112121111111122221112222122121112211221221112222211211222111111111111111111111111", "positions_angstrom": [[9.99, 1.163, 5.224], [6.88, 1.596, 10.71], [2.497, 0.165, 11.482], [6.334, 0.602, 7.014], [10.153, 8.25, 9.164], [8.822, 3.7, 15.38], [9.922, 4.904, 15.362], [0.326, 9.233, 11.287], [8.33, 4.993, 7.716], [7.31, 4.896, 8.98], [0.036, 1.675, 9.118], [4.248, 8.437, 9.753], [8.222, 9.594, 10.56], [0.438, 2.746, 10.255], [10.016, 8.405, 7.605], [2.273, 7.023, 6.834], [2.165, 5.665, 5.936], [8.706, 5.503, 11.496], [5.89, 4.426, 8.3], [10.462, 2.546, 6.013], [2.137, 4.033, 8.005], [7.879, 7.685, 5.791], [5.174, 5.6, 10.391], [8.198, 4.75, 6.1], [9.816, 9.944, 7.104], [5.176, 10.099, 6.462], [4.969, 8.501, 6.684], [7.59, 0.715, 5.995], [5.906, 2.635, 11.583], [8.331, 4.533, 10.189], [8.616, 7.689, 7.228], [9.122, 6.267, 14.827], [0.761, 3.904, 11.335], [9.494, 8.537, 10.612], [2.608, 6.528, 8.359], [6.543, 6.172, 9.692], [9.007, 10.452, 5.779], [10.005, 4.668, 12.035], [3.893, 4.859, 9.777], [7.7, 0.48, 9.807], [1.522, 1.741, 14.89], [3.49, 7.952, 6.239], [4.108, 0.321, 11.586], [10.041, 8.067, 18.076], [9.018, 1.277, 9.406], [4.475, 1.885, 11.39], [8.546, 9.016, 5.027], [0.739, 4.292, 14.679], [6.987, 0.029, 8.379], [0.841, 7.789, 6.883], [8.214, 6.169, 5.257], [1.482, 3.083, 5.652], [4.825, 9.787, 10.506], [1.853, 3.189, 14.175], [6.249, 7.796, 5.946], [5.566, 3.624, 6.901], [2.459, 5.127, 9.161], [9.101, 7.081, 11.193], [1.024, 0.386, 9.288], [2.477, 4.132, 6.42], [10.492, 2.224, 7.596], [5.732, 4.205, 11.148], [1.646, 3.247, 12.535], [2.626, 8.783, 9.713], [4.536, 7.127, 10.753], [5.664, 2.043, 7.214], [4.088, 3.887, 6.273], [4.992, 8.235, 8.273], [1.586, 9.853, 10.417], [6.736, 4.058, 5.853], [1.442, 5.077, 10.407], [9.41, 3.754, 5.67], [3.595, 0.449, 21.959], [9.06, 0.472, 19.884], [2.182, 5.705, 22.444], [10.472, 0.517, 18.327], [2.459, 9.317, 20.268], [8.803, 2.207, 23.924], [8.805, 9.203, 23.925], [2.451, 5.581, 20.213], [1.067, 0.456, 22.159], [6.318, 3.957, 22.159], [0.745, 9.206, 23.971], [6.42, 5.702, 18.738], [10.099, 0.455, 23.551], [10.221, 2.195, 20.268], [2.212, 7.476, 18.538], [2.183, 9.205, 22.444], [5.066, 4.221, 18.015], [8.804, 5.707, 23.926], [7.607, 4.012, 18.403], [9.083, 3.973, 19.823], [7.698, 2.222, 20.265], [6.311, 2.246, 16.381], [4.956, 9.144, 19.997], [4.58, 10.433, 13.072], [3.767, 7.45, 19.87], [6.465, 2.151, 18.475], [8.846, 7.45, 21.967], [3.553, 9.203, 23.917], [8.847, 0.451, 21.968], [0.745, 2.206, 23.972], [1.083, 9.285, 18.676], [7.672, 9.226, 20.241], [1.321, 5.417, 18.326], [6.319, 0.458, 22.159], [3.594, 3.953, 21.961], [1.066, 3.955, 22.156], [4.846, 7.455, 23.546], [10.222, 5.808, 19.687], [7.435, 9.206, 22.452], [2.181, 2.206, 22.444], [9.602, 9.241, 14.971], [5.993, 2.206, 23.972], [7.713, 0.507, 18.376], [0.034, 5.68, 16.694], [10.488, 3.726, 18.306], [4.846, 0.454, 23.544], [10.099, 3.955, 23.55], [1.115, 2.145, 18.82], [2.485, 2.132, 20.325], [1.068, 7.455, 22.158], [6.32, 7.457, 22.161], [3.835, 3.967, 19.81], [4.846, 3.955, 23.545], [5.993, 5.705, 23.973], [7.731, 5.694, 20.342], [6.463, 9.259, 18.519], [4.988, 2.275, 19.905], [7.433, 2.207, 22.451], [3.552, 2.204, 23.914], [3.554, 5.707, 23.916], [0.746, 5.704, 23.971], [10.099, 7.455, 23.55], [5.226, 0.42, 18.254], [9.05, 7.498, 19.801], [3.596, 7.451, 21.959], [4.991, 5.726, 20.139], [10.23, 9.222, 20.216], [8.844, 3.954, 21.968], [7.434, 5.706, 22.453], [5.993, 9.208, 23.972], [3.881, 0.439, 19.781], [7.53, 7.372, 18.404], [10.276, 7.692, 16.083], [2.76, 5.802, 16.686], [7.164, 2.884, 14.896], [4.936, 6.909, 14.871], [2.484, 0.514, 18.147], [6.409, 2.703, 13.137], [7.006, 9.284, 16.469], [6.996, 8.528, 13.755], [7.903, 1.068, 14.553], [6.992, 6.366, 14.288], [4.297, 4.606, 16.008], [7.862, 9.756, 14.933], [6.278, 4.627, 15.244], [3.363, 3.575, 14.56], [2.472, 3.712, 18.309], [4.859, 8.726, 13.98], [7.522, 5.519, 12.557], [3.468, 7.712, 16.616], [5.005, 7.414, 18.108], [1.517, 8.918, 16.467], [2.428, 0.268, 15.894], [4.031, 9.508, 15.737]]}, "structure_after_r2SCAN": {"cell_angstrom": [10.5, 10.5, 29.0], "elements": "O O O Si O O Si O O Si Si Si O O Si Si O Si O Si O Si Si Si O O Si O Si O O O Si Si O O Si O O Si O O Si O O O O O O O O O O Si O Si Si O O Si O O O O O O O O Si O O O O Hf Hf O O O O O O O O Hf Hf O O Hf O O O Hf O O O O Hf Hf O O O O Hf O Hf O O O Hf O Hf Hf O O O O O Hf Hf Hf O O O Hf Hf O O Hf O Hf O O O Hf O Hf O O O O Hf O Hf O In O Ta O O O O O O In In Ta O O O In O In O O In O", "tags": "0110111100111100010000100000110111010111101111010000110011100111100010102121122122212112121111111122221112222122121112211221221112222211211222111111111111111111111111", "positions_angstrom": [[9.99, 1.163, 5.224], [6.904, 1.559, 10.676], [2.456, 0.256, 11.356], [6.334, 0.602, 7.014], [10.16, 8.2, 9.156], [9.151, 3.887, 15.135], [10.296, 5.032, 15.111], [0.345, 9.203, 11.264], [8.33, 4.993, 7.716], [7.31, 4.896, 8.98], [0.06, 1.62, 9.086], [4.262, 8.431, 9.768], [8.241, 9.541, 10.524], [0.534, 2.667, 10.209], [10.016, 8.405, 7.605], [2.273, 7.023, 6.834], [2.165, 5.665, 5.936], [8.825, 5.41, 11.459], [5.89, 4.426, 8.3], [10.462, 2.546, 6.013], [2.137, 4.033, 8.005], [7.879, 7.685, 5.791], [5.189, 5.6, 10.38], [8.198, 4.75, 6.1], [9.816, 9.944, 7.104], [5.176, 10.099, 6.462], [4.969, 8.501, 6.684], [7.59, 0.715, 5.995], [5.935, 2.631, 11.513], [8.366, 4.501, 10.15], [8.616, 7.689, 7.228], [9.53, 6.414, 14.528], [0.874, 3.829, 11.271], [9.514, 8.486, 10.607], [2.608, 6.528, 8.359], [6.564, 6.177, 9.688], [9.007, 10.452, 5.779], [10.104, 4.543, 11.987], [3.913, 4.852, 9.763], [7.727, 0.444, 9.793], [1.835, 1.792, 14.803], [3.49, 7.952, 6.239], [4.05, 0.378, 11.558], [10.566, 8.211, 17.684], [9.05, 1.245, 9.421], [4.498, 1.906, 11.283], [8.546, 9.016, 5.027], [1.114, 4.361, 14.485], [6.987, 0.029, 8.379], [0.841, 7.789, 6.883], [8.214, 6.169, 5.257], [1.482, 3.083, 5.652], [4.814, 9.765, 10.589], [2.158, 3.191, 14.008], [6.249, 7.796, 5.946], [5.566, 3.624, 6.901], [2.482, 5.126, 9.144], [9.161, 7.017, 11.201], [1.005, 0.299, 9.191], [2.477, 4.132, 6.42], [10.492, 2.224, 7.596], [5.775, 4.216, 11.117], [1.863, 3.194, 12.384], [2.642, 8.766, 9.708], [4.55, 7.111, 10.733], [5.664, 2.043, 7.214], [4.088, 3.887, 6.273], [4.992, 8.235, 8.273], [1.58, 9.833, 10.367], [6.736, 4.058, 5.853], [1.458, 5.062, 10.372], [9.41, 3.754, 5.67], [4.174, 0.51, 21.57], [9.643, 0.53, 19.491], [2.762, 5.766, 22.055], [11.039, 0.57, 17.942], [3.04, 9.372, 19.888], [9.383, 2.268, 23.535], [9.385, 9.264, 23.536], [3.003, 5.599, 19.794], [1.647, 0.517, 21.77], [6.898, 4.018, 21.77], [1.325, 9.268, 23.582], [6.973, 5.76, 18.373], [10.679, 0.516, 23.162], [10.793, 2.264, 19.852], [2.762, 7.533, 18.162], [2.763, 9.266, 22.056], [5.642, 4.186, 17.758], [9.384, 5.768, 23.537], [8.187, 4.073, 18.031], [9.663, 4.052, 19.433], [8.276, 2.284, 19.891], [6.695, 2.315, 16.071], [5.53, 9.17, 19.57], [4.361, 10.575, 13.11], [4.339, 7.497, 19.474], [7.011, 2.226, 18.178], [9.426, 7.511, 21.578], [4.133, 9.264, 23.528], [9.427, 0.512, 21.579], [1.324, 2.267, 23.583], [1.665, 9.347, 18.294], [8.251, 9.299, 19.839], [1.875, 5.482, 17.921], [6.899, 0.519, 21.77], [4.173, 4.014, 21.572], [1.645, 4.016, 21.767], [5.426, 7.516, 23.157], [10.781, 5.889, 19.29], [8.014, 9.268, 22.063], [2.761, 2.268, 22.055], [10.222, 9.41, 14.549], [6.572, 2.267, 23.584], [8.29, 0.588, 17.988], [0.455, 5.831, 16.396], [11.071, 3.804, 17.915], [5.426, 0.516, 23.156], [10.679, 4.016, 23.161], [1.682, 2.201, 18.396], [3.034, 2.214, 19.921], [1.648, 7.516, 21.769], [6.9, 7.518, 21.772], [4.385, 4.002, 19.461], [5.426, 4.016, 23.156], [6.573, 5.766, 23.584], [8.302, 5.768, 19.951], [7.044, 9.345, 18.124], [5.553, 2.316, 19.619], [8.013, 2.268, 22.062], [4.131, 2.265, 23.526], [4.133, 5.768, 23.527], [1.326, 5.765, 23.582], [10.678, 7.516, 23.161], [5.815, 0.511, 17.932], [9.616, 7.572, 19.401], [4.175, 7.512, 21.571], [5.557, 5.774, 19.788], [10.825, 9.284, 19.847], [9.424, 4.015, 21.579], [8.014, 5.767, 22.064], [6.573, 9.269, 23.583], [4.443, 0.487, 19.406], [8.078, 7.434, 18.012], [10.801, 7.833, 15.695], [3.234, 5.846, 16.293], [7.489, 3.067, 14.622], [5.432, 7.204, 14.509], [3.055, 0.56, 17.78], [6.47, 2.66, 13.043], [7.606, 9.384, 16.066], [7.534, 8.862, 13.386], [8.435, 1.31, 14.247], [7.372, 6.518, 14.166], [4.622, 4.375, 15.903], [8.502, 9.992, 14.584], [6.586, 4.761, 15.114], [3.702, 3.544, 14.311], [3.082, 3.746, 17.838], [5.505, 9.118, 13.863], [7.7, 5.339, 12.58], [4.034, 7.721, 16.207], [5.544, 7.374, 17.713], [2.102, 8.94, 16.04], [2.993, 0.297, 15.481], [4.673, 9.651, 15.679]]}, "run_times": ["melt and quench of 2 cells with the learned potential PET-MAD, 64 runs (166 atoms): 2,047 to 6,101 s each on 4 vCPUs (AMD EPYC, Intel Xeon).", "r²SCAN relaxation, 128 runs (166 atoms): 127 to 1,337 s each on 16 vCPUs (AMD EPYC, Intel Xeon).", "HSE06 single point, 4 runs (166 atoms): 655 to 1,292 s each on 16 vCPUs (AMD EPYC, Intel Xeon)."]}